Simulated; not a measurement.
{"formula": "CaSbO2Br", "space_group": "P2_1/m", "property": "band gap", "method": {"name": "HSE06, without phonons or spin–orbit coupling, but for the values that name the coupling", "program": "dft", "known_error": "In our tests on crystals other than halides to which it gave 4 to 6 eV, HSE06 missed 14 measured band gaps by 0.4 eV on average, nearly always too narrow, and 28 edges of absorption by as much, either way."}, "notes": ["HSE06's band edges were sought on its k-mesh, at points where the ground state's bands lie at or near their edges, and where its own levels pointed to a narrower gap. So a place that symmetry doesn't fix is usually taken from those bands, and is only rough.", "The change that spin–orbit coupling makes to the gap is from HSE06 made self-consistent with it.", "Coordinates of k are in the reciprocal axes of the conventional cell."], "structure": {"cell": {"a": 6.775, "b": 4.053, "c": 7.637, "beta": 104.5}, "sites": [["Ca", "2e", 0.1733, 0.25, 0.4249], ["Sb", "2e", 0.1553, 0.25, 0.9077], ["O", "2e", 0.9698, 0.25, 0.0895], ["O", "2e", 0.9902, 0.25, 0.6554], ["Br", "2e", 0.5645, 0.25, 0.3152]], "relaxed_in": "r²SCAN", "starting_structure": "a calculated one, made by putting other elements into a structure from the Materials Project or the Crystallography Open Database and relaxing it with the learned potential PET-OMat"}, "values": {"band_gap_eV": 4.19, "gap_type": "indirect", "valence_top_at": "near k = (0.26, 0, 0.31)", "conduction_bottom_at": "near k = (0.5, 0.38, −0.5)", "least_direct_gap_eV": 4.74, "least_direct_gap_at": "near k = (0.13, 0, 0.38)", "band_gap_with_spin_orbit_eV": 4.16, "least_direct_gap_with_spin_orbit_eV": 4.7}, "ground_state": {"method": "r²SCAN", "program": "dft", "energy_above_hull_meV_per_atom": 0, "band_gap_eV": 3.58, "band_gap_with_spin_orbit_eV": 3.54, "magnetic_order": "none"}, "run_times": {"this_property": ["HSE06 single point with band energies, 2 runs (10 atoms): 9 s (24 k-points, bands at 3 k-points) and 43 s (45 k-points, bands at 11 k-points) on 16 vCPUs.", "HSE06+SOC single point with band energies (10 atoms, 24 k-points, bands at 3 k-points): 30 s on 16 vCPUs (AMD EPYC).", "Together these used 22 vCPU-minutes."]}}